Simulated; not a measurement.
{"title": "Diffusion of Au through ZrC, by C vacancies", "series": ["Au in conducting carbides, on a non-metal's site", "Guests in ZrC, on the C site"], "method": "Plane-wave PAW DFT in our DFT code, in a neutral periodic cell of the ideal crystal, of fixed size, at 0 K, with no zero-point energy or spin–orbit coupling. The learned potentials PET-MAD-S 1.6 and PET-OMat-S 1.0 proposed starting structures, and give none of the values. r²SCAN relaxed them with quicker settings: a 2×2×2 k-mesh, a smearing of 0.2 eV, coarser grids, larger cores for a host's late metals, and plane waves that fade out around 390 eV. r²SCAN's energies are single points at those structures, on a 5×5×5 mesh (interpolated from a coarser one) with that cutoff at 450 eV and a search for lower electronic and magnetic states, and are extrapolated from a smearing of 0.1 eV to none. PBEsol, RPBE and optB86b-vdW gave single points on the coarse mesh, with spin only where r²SCAN has moments and with those structures stretched to each one's own lattice, and take r²SCAN's correction for the mesh.", "search": "As the barrier was high, each potential led a search of its own. In the one that is kept, the potential found 7 forms and tried 67 paths between them. Over both, r²SCAN made 26 relaxations, screened the saddles that could matter by single points, and made 14 climbing-image elastic bands, from bent starts. No saddle's vibrations were calculated. The search allows one vacancy, within 6.0 Å of the guest, and at most one host atom on a wrong site, so it leaves out clusters of vacancies. This is diffusion through the perfect lattice, while in a real film grain boundaries are often much faster.", "definitions": "The migration barrier is the highest saddle of the lowest path found on which the guest can travel without end, over the defect's lowest form. The pair has to travel as a whole, so the vacancy must also get round the guest, or leave it and come back. A binding energy is positive where the two attract. The activation energies are the highest saddle over the lone guest on its site, with and without the cost of making the vacancy, and hold at low temperature while few guests are paired. But where a vacancy costs less than the binding energy, most guests on these sites are paired in equilibrium, so the one with equilibrium vacancies counts from the pair, and equals the migration barrier. Clusters aren't allowed for. A guest that prefers another sort of site has to pay that difference too. A removed host atom goes to a reservoir at either of two limits. Each is where the host meets that pure element (hexagonal close-packed Zr; diamond) or, if that comes first, where the other element's vacancies cost nothing. Each method has its own limits, which are named as in r²SCAN. These are outer bounds, which ignore antisites, the host's other compounds and any that the guest would form. A relaxation volume is by how much the defect would swell a free crystal, and directions are on the conventional cell's three axes.", "known_errors": "Against measurements, the main method's activation energies with equilibrium vacancies, taken at a pure element's chemical potential or midway between the two and not at these records' narrower limits, were 51% off on average (2.25 eV, and at worst 101% too high, for Mo in MoSi₂) for 10 cases in TiC, ZrC, NbC, NiAl, MoSi₂, TiSi₂, CoSi₂ and TiN, and 9 were too high. That misses our mark for the values. The other functionals erred alike. The cell's size and the search's limits explain a part. The rest, which wasn't tested, is probably that real samples are off stoichiometry, and diffuse by clusters of defects or along boundaries. So diffusion in a real film may be many decades faster. The barrier wasn't checked apart from the other terms. In tests, a final mesh 1.6 times as dense moved 9 barriers by 0.01 eV on average (0.4% of their size, and 0.03 eV at most), and 21 vacancies' formation energies by 0.03 eV on average (1.4% of their size, and 0.13 eV at most). Cells of twice the size moved 14 barriers by 0.09 eV on average (3.0% of their size, and 0.39 eV at most), and 12 vacancies' formation energies by 0.07 eV on average (2.3% of their size, and 0.29 eV at most). VASP in our DFT code's place moved 7 barriers by 0.01 eV on average (0.3% of their size, and 0.02 eV at most), and 4 vacancies' formation energies by 0.01 eV on average (0.3% of their size, and 0.02 eV at most). The search can miss a lower path or form. Of 53 routes that a test searched again, twice as hard and with other potentials, 4 ended with a saddle or a resting form over 0.1 eV lower, and 2 with one that much higher, by up to 23% of the barrier. Binding energies are less sure in proportion. The denser mesh moved 7 of them by 0.03 eV on average (9% of their size, and 0.06 eV at most), and the larger cells moved 10 by 0.04 eV (10%, and 0.14 eV at most).", "host": {"name": "ZrC", "structure": "rock salt", "space_group": "Fm-3m (225)", "r²SCAN lattice constants, Å": [4.712, 4.712, 4.712], "r²SCAN bulk modulus, GPa": 230, "supercell": "128 sites, at least 13.33 Å from their images", "formation energy, eV per atom": {"r²SCAN": -1.06, "PBEsol": -0.93, "RPBE": -0.92, "optB86b-vdW": -0.99}, "r²SCAN mean Bader charges, e": {"Zr": 2.0, "C": -2.0}, "r²SCAN chemical potentials, in eV from the pure elements'": {"Zr-rich (where C vacancies cost nothing)": {"Zr": -0.98, "C": -1.14}, "C-rich": {"Zr": -2.13, "C": 0.0}}}, "values": {"migration barrier, eV": {"r²SCAN": 3.56, "PBEsol": 3.38, "RPBE": 3.25, "optB86b-vdW": 3.49}, "vacancy's formation energy, eV": {"against pure C": {"r²SCAN": 1.14, "PBEsol": 0.97, "RPBE": 0.88, "optB86b-vdW": 1.19}, "Zr-rich (where C vacancies cost nothing)": {"r²SCAN": 0.0, "PBEsol": 0.0, "RPBE": 0.0, "optB86b-vdW": 0.0}, "C-rich": {"r²SCAN": 1.14, "PBEsol": 0.97, "RPBE": 0.88, "optB86b-vdW": 1.19}}, "activation energy with equilibrium vacancies, eV": {"Zr-rich (where C vacancies cost nothing)": {"r²SCAN": 3.56, "PBEsol": 3.38, "RPBE": 3.25, "optB86b-vdW": 3.49}, "C-rich": {"r²SCAN": 4.57, "PBEsol": 4.19, "RPBE": 3.99, "optB86b-vdW": 4.54}}, "binding energy of the lowest pair, eV": {"r²SCAN": 0.13, "PBEsol": 0.16, "RPBE": 0.14, "optB86b-vdW": 0.14}, "activation energy at a fixed concentration of vacancies, eV": {"r²SCAN": 3.42, "PBEsol": 3.22, "RPBE": 3.11, "optB86b-vdW": 3.35}, "r²SCAN binding energy of a pair 5.77 Å apart, eV": 0.13, "the path's highest hop that moves the guest": {"in which": "the guest moves 3.13 Å", "its top over the lowest pair, eV": {"r²SCAN": 2.27, "PBEsol": 2.27, "RPBE": 2.13, "optB86b-vdW": 2.35}}, "directions": "That barrier is for travel in all three dimensions.", "agreement": "r²SCAN, PBEsol, RPBE and optB86b-vdW put the migration barrier from 3.25 to 3.56 eV, a spread of 9% of r²SCAN's value."}, "rates": {"about": "Each is log₁₀ of a rate in s⁻¹, as ν exp(−E/kT) with that functional's energy. ν is 17 THz, the frequency in a sine-shaped well of the limiting hop's r²SCAN height, length and mass. That leaves out the entropy and the number of equivalent hops, which can add two or more decades, and an error of 0.1 eV is 0.75 decades at 400 °C.", "one pair's passages over the highest saddle": {"100 °C": {"r²SCAN": -34.8, "PBEsol": -32.4, "RPBE": -30.7, "optB86b-vdW": -34.0}, "400 °C": {"r²SCAN": -13.4, "PBEsol": -12.1, "RPBE": -11.1, "optB86b-vdW": -12.9}, "800 °C": {"r²SCAN": -3.5, "PBEsol": -2.6, "RPBE": -2.0, "optB86b-vdW": -3.2}}}, "the lowest form, in r²SCAN": {"form": "The guest is on a site of C, 0.02 Å from its centre. Empty site: C (5.8 Å from the guest).", "guest's nearest atoms' distances, Å": {"Zr": [2.6, 2.6, 2.6, 2.61, 2.61, 2.61], "C": [3.33, 3.33, 3.33, 3.33, 3.34, 3.34, 3.34, 3.34, 3.35, 3.35, 3.35, 3.35]}, "guest's moment, μB": 0.0, "relaxation volume, Å³": 18.9, "atoms around the guest (x y z from it, Å)": "Zr 0.01 0.01 2.60; Zr -0.02 2.60 -0.04; Zr 2.60 -0.02 -0.04; Zr -0.01 -2.61 -0.02; Zr -2.61 -0.01 -0.02; Zr -0.01 -0.01 -2.61; C 2.35 2.35 0.01; C 0.00 -2.37 2.34; C -2.37 0.00 2.34; C 2.36 0.01 2.36; C 0.01 2.36 2.36; C 2.36 -2.37 -0.02; C -2.37 2.36 -0.02; C -2.37 -2.36 -0.02; C 2.36 -0.01 -2.38; C -0.01 2.36 -2.38; C -2.36 0.00 -2.38; C 0.00 -2.36 -2.38"}, "the highest saddle, in r²SCAN": {"on a hop in which": "an atom of C moves 2.13 Å", "that atom's nearest atoms' distances, Å": {"C": [2.07], "Zr": [2.13, 2.18, 2.27], "Au": [2.32]}, "guest's nearest atoms' distances, Å": {"C": [2.32], "Zr": [2.57, 2.58, 2.61, 2.62, 2.62, 2.62]}, "guest's Bader charge, e": -1.04, "guest's Bader volume, Å³": 20.3, "guest's moment, μB": 0.0, "relaxation volume, Å³": 24.2, "atoms around the guest (x y z from it, Å)": "C 1.61 0.80 1.46; Zr -0.16 -0.07 2.57; Zr -0.07 2.58 -0.12; Zr -0.07 -2.61 -0.06; Zr 2.60 -0.12 -0.26; Zr -2.62 -0.02 -0.05; Zr -0.07 -0.03 -2.62; C 2.24 2.22 0.08; C -0.05 -2.33 2.32; C 2.31 -2.38 -0.04; C -2.40 0.00 2.32; C -0.06 2.36 -2.36; C -2.40 2.34 -0.03; C 2.31 -0.03 -2.46; C -2.42 -2.39 -0.05; C -0.06 -2.39 -2.42; C -2.44 -0.02 -2.43"}, "path": {"about": "Energies here are r²SCAN's with the quicker settings, over form A, which is the lowest with the final ones. These hops can be repeated without end, and each round advances the guest by 1.67 Å along [1 0 1] on average.", "forms": {"A": {"energy, eV": 0.0, "form": "The guest is on a site of C, 0.02 Å from its centre. Empty site: C (5.8 Å from the guest)."}, "B": {"energy, eV": 0.09, "form": "The guest is on a site of C, 0.1 Å from its centre. Empty site: C (3.2 Å from the guest)."}, "C": {"energy, eV": 2.88, "form": "The guest is on a site of C, 0.02 Å from its centre. Empty or shared sites: C (3.3 Å from the guest), C (3.3 Å from the guest). An atom of C (2.2 Å from the guest) lies off the sites, 1.47 Å from an atom of C."}}, "hops": [{"from": "B", "to": "C", "in which": "an atom of C moves 2.13 Å", "top, eV": 3.55}, {"from": "C", "to": "B", "in which": "an atom of C moves 2.13 Å", "top, eV": 3.55}, {"from": "B", "to": "B", "in which": "the guest moves 3.13 Å", "top, eV": 2.28}]}, "run_times": ["r²SCAN relaxation of the perfect supercell, in our DFT code (128 atoms): 56 s on 16 vCPUs (AMD EPYC).", "r²SCAN single points at the full cutoff, on the fine mesh with a search for lower electronic states, and on the coarse mesh, in our DFT code, 2 runs (127 to 128 atoms): 455 to 476 s each on 16 vCPUs (AMD EPYC).", "single points in PBEsol, RPBE, optB86b-vdW, in our DFT code, 2 runs (127 to 128 atoms): 121 to 140 s each on 8 vCPUs (AMD EPYC).", "relaxations of a reference crystal or molecule in each functional, in our DFT code, 8 runs (1 to 8 atoms): 5 to 15 s each on 8 vCPUs (AMD EPYC, Intel Xeon).", "a search for forms and paths with the learned potential PET-OMat-S 1.0, which only proposes structures (127 atoms): 667 s on 8 vCPUs (AMD EPYC).", "a stretch of the search for the lowest path, which is many r²SCAN relaxations and elastic bands, in our DFT code, 2 runs (127 atoms): 69 to 241 s each on one H100.", "a search for forms and paths with the learned potential PET-MAD-S 1.6, which only proposes structures (127 atoms): 3,883 s on 8 vCPUs (AMD EPYC).", "r²SCAN single points at the full cutoff, on the fine mesh with a search for lower electronic states, and on the coarse mesh, in our DFT code, 5 runs (127 to 128 atoms): 29 to 31 s each on one H100.", "single points in PBEsol, RPBE, optB86b-vdW, in our DFT code, 2 runs (127 to 128 atoms): 10 to 26 s each on one H100.", "a search for single sites' forms with the learned potential PET-OMat-S 1.0, which only proposes structures, 2 runs (127 to 128 atoms): 64 to 507 s each on 4 vCPUs (AMD EPYC).", "r²SCAN relaxations of one site, in our DFT code, 2 runs (127 to 128 atoms): 49 to 72 s each on 8 vCPUs (AMD EPYC, AMD EPYC 9755)."]}